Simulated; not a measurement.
{"formula": "La2Co2Ge2C", "space_group": "C2/m", "property": "magnetic moments under pressure", "method": {"name": "r²SCAN, from cells of slightly less and more volume with the shape and atoms relaxed, at 0 K", "program": "dft", "known_error": "In our tests of r²SCAN on three strongly magnetic metals, the net moment's fall with pressure was within 12% of the measured one in two of them, but three times too small in YFe₂, and in 29 crystals whose d ln m/d ln V was 1 or more, another meta-GGA found no magnetic order in half, and typically differed by a factor of two in the rest."}, "notes": ["The remaining notes are on the crystal's structure and ground state.", "r²SCAN can give a metal moments that are too large, or that the real one lacks, and can choose the wrong order."], "structure": {"cell": {"a": 11.177, "b": 4.077, "c": 7.172, "beta": 127.87}, "sites": [["La", "4i", 0.4433, 0, 0.6988], ["Co", "4i", 0.1819, 0, 0.0718], ["Ge", "4i", 0.1849, 0, 0.7424], ["C", "2a", 0, 0, 0]], "relaxed_in": "r²SCAN", "starting_structure": "a calculated one from the Alexandria database"}, "values": {"log_moment_slope_with_log_volume": 2.9, "hydrostatic_bulk_modulus_GPa": 87.2}, "ground_state": {"method": "r²SCAN", "program": "dft", "energy_above_hull_meV_per_atom": 0, "magnetic_order": "antiferromagnetic"}, "notes_on_the_results": {"notes": ["With 2% less and more volume (steps of 0.02 in ln V), and the shape and atoms relaxed, in the same magnetic order, the pressure changes by +1.81 and −1.67 GPa, which is a bulk modulus of 87.2 GPa. Each 1% of volume changes a by 0.33%, b by 0.19% and c by 0.26%, and the angles too.", "The integral of the spin density's size, which is 0.31 μB per atom, changes by −5.88% when squeezed and by +5.72% when stretched, so d ln m/d ln V is 2.90."]}, "run_times": {"this_property": ["r²SCAN relaxation in a fixed cell, 11 runs (14 atoms, 360 k-points, spin-polarised): from 82 s (2 steps) to 3.0 min (5 steps) on 16 vCPUs (AMD EPYC), summing to 22 min."]}}